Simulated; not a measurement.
{"formula": "C4H4CdCl2N6", "space_group": "C2/c", "property": "orbital make-up of the electronic states", "method": {"name": "r²SCAN+rVV10, with Löwdin's projections of the states", "program": "our DFT code", "known_error": "In our tests on 61 crystals, our DFT code and VASP agreed within 0.05 eV on a centre and 1 point on a share nine times in ten, but another choice of orbitals often changes a share by 10 to 60% of itself, and typically moves a centre by 0.1 eV, or by 0.3 for an early metal's d and 0.7 for a metal's p."}, "notes": ["Our DFT code projects the states on free atoms' orbitals, made orthogonal by Löwdin's method, and our own script averages over energy, so counts and shares are approximate.", "A shell's centre is the mean energy of the middle 80% of its filled states, over all its element's atoms, and its marks are the means around their 10% and 90% points. Its count includes its share of the bonds, so a formally empty shell has one too.", "In our tests against measurement (in arXiv:1505.05245 and arXiv:2007.11150), r²SCAN put the d states of Zn and Cd 1.6 to 3.2 eV too high.", "Energies are from the valence-band top, and states are counted down to −12 eV, or −17 for Cd 4d. A shell may have gaps between its marks, so its centre is a mean and needn't be a level. Weight in a distant band can pull a mark far out, and the centre too.", "The shares of the highest filled and the lowest empty state are means over any states that are degenerate with them. Those within 0.3 eV can differ, since a flatter band nearby can outweigh that state.", "The rest of the states lies in shells that aren't named, such as most elements' outer s, or in no orbital, as between the atoms. Most metals' empty p shells aren't projected on, so their neighbours' counts and shares take in part of that weight.", "The remaining notes are on the crystal's structure and ground state.", "The gap in r²SCAN+rVV10 is typically 20 to 30% too narrow, by our tests."], "caution": "Some of these results are doubtful; see the notes after them.", "structure": {"cell": {"a": 21.226, "b": 6.269, "c": 13.73, "beta": 105.35}, "sites": [["Cd", "8f", 0.0007, 0.3386, 0.3932], ["C", "8f", 0.1141, 0.0198, 0.7204], ["C", "8f", 0.1216, 0.0088, 0.3825], ["C", "8f", 0.1797, 0.4693, 0.8125], ["C", "8f", 0.2447, 0.2619, 0.1172], ["N", "8f", 0.0744, 0.1303, 0.2328], ["N", "8f", 0.0794, 0.1485, 0.3343], ["N", "8f", 0.1452, 0.0977, 0.8132], ["N", "8f", 0.1906, 0.2576, 0.8337], ["N", "8f", 0.2181, 0.073, 0.1081], ["N", "8f", 0.2341, 0.4261, 0.3466], ["H", "8f", 0.1214, 0.0769, 0.6502], ["H", "8f", 0.1372, 0.0207, 0.963], ["H", "8f", 0.1323, 0.47, 0.2728], ["H", "8f", 0.221, 0.4122, 0.092], ["Cl", "4a", 0, 0, 0], ["Cl", "4e", 0, 0.6125, 0.25], ["Cl", "8f", 0.0932, 0.4967, 0.5409]], "relaxed_in": "r²SCAN+rVV10", "starting_structure": "a measured one from the Crystallography Open Database"}, "values": {"filled_shells": {"Cd 4d": {"electrons_per_atom": 10.0, "centre_eV": -6.35, "lower_mark_eV": -6.7, "upper_mark_eV": -5.4}, "C 2p": {"electrons_per_atom": 2.5, "centre_eV": -5.81, "lower_mark_eV": -10.7, "upper_mark_eV": -1.2}, "N 2p": {"electrons_per_atom": 3.2, "centre_eV": -4.45, "lower_mark_eV": -10.3, "upper_mark_eV": -1.1}, "H 1s": {"electrons_per_atom": 0.7, "centre_eV": -7.14, "lower_mark_eV": -10.1, "upper_mark_eV": -5.1}, "Cl 3p": {"electrons_per_atom": 5.7, "centre_eV": -1.11, "lower_mark_eV": -2.9, "upper_mark_eV": -0.2}}, "shares_within_0.3_eV_of_the_valence_band_top_percent": {"Cl 3p": 89, "N 2p": 4, "Cd 4d": 3, "C 2p": 2, "the rest": 2}, "shares_within_0.3_eV_of_the_conduction_band_bottom_percent": {"C 2p": 58, "N 2p": 33, "Cl 3p": 1, "the rest": 8}, "shares_of_the_highest_filled_state_percent": {"Cl 3p": 89, "Cd 4d": 6, "N 2p": 3, "C 2p": 1, "the rest": 2}, "shares_of_the_lowest_empty_state_percent": {"C 2p": 60, "N 2p": 31, "the rest": 8}}, "ground_state": {"method": "r²SCAN+rVV10", "program": "our DFT code", "energy_above_hull_meV_per_atom": 323, "magnetic_order": "none"}, "notes_on_the_results": {"notes": ["What a shell has below the lowest energy that is counted, as in the 2s bands of N, O and F, is left out, so its count can be short. That limit may run through a band here, so the marks and centres of C 2p, N 2p and H 1s may depend on it."]}, "run_times": {"this_property": ["Our DFT code, r²SCAN+rVV10 single point with density of states (68 atoms, 75 k-points, 500-point k-mesh for the density of states): 8.3 min on 16 vCPUs (AMD EPYC)."]}}